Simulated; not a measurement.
{"formula": "AgMo2O2(PO4)(P2O7)", "space_group": "P2_1/c", "property": "band gap", "method": {"name": "HSE06, without phonons or spin–orbit coupling", "program": "dft", "known_error": "In our one test on a magnet of a 4d or 5d metal HSE06's gap was about 2 eV wider than the measured one, and in 44 magnetic insulators of 3d metals it missed by 0.7 eV on average."}, "notes": ["The least direct gap is taken within one spin.", "HSE06's band edges were sought on its k-mesh, at points where the ground state's bands lie at or near their edges, and where its own levels pointed to a narrower gap. So a place that symmetry doesn't fix is usually taken from those bands, and is only rough.", "Excitations within a partly filled d shell can absorb light far below this gap.", "An atomic sphere holds only a third to three quarters of a 4d or 5d ion's spin.", "Coordinates of k are in the reciprocal axes of the conventional cell.", "The remaining notes are on the crystal's structure and ground state.", "The gap in r²SCAN+U may be too narrow, but a U on Mo or W can also open a gap in a crystal that is really a metal.", "r²SCAN+U can choose the wrong magnetic order, or give one to a crystal that really has none.", "A U can give moments to a compound with one d electron that really has none, as it does the metal SrVO₃, and VO₂, whose ions really pair."], "caution": "Some of these results are doubtful; see the notes after them.", "structure": {"cell": {"a": 6.398, "b": 22.348, "c": 8.688, "beta": 126.24}, "sites": [["Ag", "4e", 0.0406, 0.1303, 0.2008], ["Mo", "4e", 0.255, 0.7091, 0.0376], ["Mo", "4e", 0.4464, 0.0635, 0.7201], ["P", "4e", 0.0209, 0.0993, 0.799], ["P", "4e", 0.3557, 0.2041, 0.5863], ["P", "4e", 0.4674, 0.5831, 0.3462], ["O", "4e", 0.0608, 0.21, 0.4599], ["O", "4e", 0.0596, 0.6602, 0.7935], ["O", "4e", 0.1341, 0.0581, 0.7264], ["O", "4e", 0.1861, 0.5666, 0.7002], ["O", "4e", 0.1925, 0.7224, 0.4424], ["O", "4e", 0.2464, 0.1132, 0.0192], ["O", "4e", 0.2799, 0.06, 0.4826], ["O", "4e", 0.3159, 0.6243, 0.1774], ["O", "4e", 0.3635, 0.5783, 0.4642], ["O", "4e", 0.4204, 0.1894, 0.4438], ["O", "4e", 0.445, 0.1534, 0.7317], ["O", "4e", 0.484, 0.0231, 0.2092], ["O", "4e", 0.4932, 0.2381, 0.1903]], "relaxed_in": "r²SCAN+U (U = 2.7 eV on Mo)", "starting_structure": "a measured one from the Crystallography Open Database"}, "values": {"band_gap_eV": 2.84, "gap_type": "between opposite spins", "valence_top_at": "Γ", "conduction_bottom_at": "near k = (0.5, 0.05, −0.34)", "least_direct_gap_eV": 3.02, "least_direct_gap_at": "Γ", "sizes_of_the_largest_moments_within_atomic_spheres_μB": {"Mo": 0.42}}, "ground_state": {"method": "r²SCAN+U", "program": "dft", "energy_above_hull_meV_per_atom": 0, "band_gap_eV": 2.2, "magnetic_order": "ferrimagnetic"}, "notes_on_the_results": {"notes": ["The valence top is in the spin of the positive moments, and the conduction bottom in the other.", "HSE06 can hold up moments and open a false gap in a compound of a 4d or 5d metal that is really a metal, as many ruthenates and molybdates are.", "The remaining notes are on the crystal's structure and ground state.", "Its opposed Mo moments are equal, as in an antiferromagnet, and it counts as ferrimagnetic only because no symmetry relates their sites."]}, "run_times": {"this_property": ["HSE06 single point with band energies (76 atoms, 6 k-points, bands at 2 k-points, spin-polarised): 2.3 min on 32 vCPUs (AMD EPYC)."]}}